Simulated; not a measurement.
{"formula": "VCr2Pt9", "space_group": "P4/mmm", "property": "magnetocrystalline anisotropy and orbital moments", "method": {"name": "r²SCAN with spin–orbit coupling, in the projected form, by second variation, summed by tetrahedra", "program": "dft", "known_error": "On 20 ferromagnetic metals in our tests, given their measured structures and orders, it had the measured easy direction for 16 and the anisotropy constant within a factor of two for 10, but another order can reverse its sign. r²SCAN has no unique form for spins that can tilt. On 60 random magnets with small cells, in the DFT code but with smearing, older PAW data and coarser k-meshes, the spin–orbit part in its multicollinear form, which we trust less, differed from the projected form's by a median of 21%, and had the other sign for 6. In the projected form, second variation came within 10% of self-consistent runs for 56 of the 58 of those that had both."}, "notes": ["The anisotropy is for 0 K, and includes the dipolar energy. We haven't tested the orbital moments against measurements.", "An element's sites are numbered as they come in the structure.", "The remaining notes are on the crystal's structure and ground state.", "r²SCAN puts the magnetic metals Cr, Fe and Co too low in energy beside many of their compounds, so one that has been made can seem unstable, most of all where that element is among its competing phases.", "r²SCAN can give a metal moments that are too large, or that the real one lacks, and can choose the wrong order."], "caution": "Some of these results are doubtful; see the notes after them.", "structure": {"cell": {"a": 3.893, "c": 11.703}, "sites": [["V", "1a", 0, 0, 0], ["Cr", "2g", 0, 0, 0.336], ["Pt", "1c", 0.5, 0.5, 0], ["Pt", "2e", 0, 0.5, 0.5], ["Pt", "2h", 0.5, 0.5, 0.3318], ["Pt", "4i", 0, 0.5, 0.164]], "relaxed_in": "r²SCAN", "starting_structure": "a calculated one from the Alexandria database"}, "values": {"anisotropy_constant_MJ_per_m3": -0.29, "anisotropy_energy_meV_per_magnetic_atom": -0.11, "easy_plane_at_right_angles_to": "c", "direction_is_clear_of_the_k_point_error": true, "field_that_turns_it_out_of_the_plane_T": 1.5, "spin_magnetisation_T": 0.48, "orbital_moments_μB": {"spins along c": {"V": 0.021, "Cr": 0.112, "Pt1": 0.047, "Pt2": 0.068, "Pt3": 0.079, "Pt4": 0.05}, "spins along [110]": {"V": 0.035, "Cr": 0.115, "Pt1": 0.05, "Pt2": 0.083, "Pt3": 0.062, "Pt4": 0.051}}}, "ground_state": {"method": "r²SCAN", "program": "dft", "energy_above_hull_meV_per_atom": 2, "magnetic_order": "ferromagnetic"}, "notes_on_the_results": {"notes": ["Spin–orbit coupling is added to the collinear state by second variation. In r²SCAN the spin moments within atomic spheres are V 1.42, Cr 3.15, Pt1 −0.13, Pt2 −0.06, Pt3 −0.08, Pt4 −0.08 μB. The magnetic atoms are taken to be those of V and Cr.", "The spins lie in the plane at right angles to c. Along c they cost 0.105 meV per magnetic atom more, so K = −0.286 MJ/m³, to within about 0.102 from the k-points and how they are summed.", "In meV per magnetic atom, the energy along [110] less that along c is made of −0.0260 from spin–orbit coupling in second variation with smearing, −0.0753 from removing the smearing and −0.0041 from the dipolar fields between the atoms (without a sample's shape). Half the change in each element's spin–orbit energy is V +0.0030, Cr +0.0197, Pt −0.1916. That splits what two elements cause together equally between them, and would add up to the first part if second order were exact. Here the shares add up to −0.1690, which is far from it, so they are at best a rough guide to which element causes the anisotropy.", "Orbital moments are means over a site's atoms, projected on orthogonalised (Löwdin) atomic orbitals, in second variation, and positive where parallel to the atom's spin.", "As a magnet it has no easy axis, and so no magnetic hardness.", "The elements' parts add up to far more than the first part, as second order isn't enough, so second variation may be far off a self-consistent result.", "The dipolar part is summed over the spin density of the run without spin–orbit coupling. It leaves out each atom's field on itself, taking an atom to be all the points that lie nearest to it.", "In its projected form, r²SCAN sees the spin density only along the direction that is being tested, so a tilt of the spins away from that direction has no exchange field.", "By the DFT code's own check, second variation's spin–orbit part may be off even in sign, through terms of higher order in the coupling or too coarse a k-mesh.", "The finest k-mesh has 5,400 points. The directions' energies are summed on it by tetrahedra, which have no smearing but converge more slowly with the k-mesh. The density, the spin and orbital moments and the elements' shares have a Gaussian smearing of 0.1 eV. The PAW data and the cutoff, of 627 eV, are the defaults of the DFT code."]}, "run_times": {"this_property": ["r²SCAN single point (12 atoms, 200 k-points, spin-polarised): 48 s on 4 vCPUs (Intel Xeon).", "NumPy and SciPy, dipolar sum over the spin density: 9 s on 4 vCPUs (Intel Xeon).", "r²SCAN single point with force-theorem magnetic anisotropy, continued from the converged state, 2 runs (12 atoms, 200 k-points, spin-polarised): 5.2 min (1,600-point k-mesh for the non-self-consistent bands) and 11 min (5,400-point k-mesh for the non-self-consistent bands) on 4 vCPUs (Intel Xeon).", "Together these used 68 vCPU-minutes."]}}